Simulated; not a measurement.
{"formula": "C20H14O2", "space_group": "P-1", "property": "spin–orbit splittings at the band edges", "method": {"name": "r²SCAN with spin–orbit coupling", "program": "dft", "known_error": "In our tests on 11 semiconductors with no atom heavier than tellurium, r²SCAN's split-off energies were typically 5% under the measured ones (in Carrier and Wei, arXiv:cond-mat/0403409), while its gaps are usually too narrow, and its spin splittings have had only one test against measurement (Sakano et al., arXiv:1205.3005)."}, "notes": ["The bands, and so the gap, were made self-consistent with spin–orbit coupling, with no atom moved.", "The crystal has an inversion, which with time reversal keeps every level twofold, so no band's spins are split.", "Coordinates of k are in the reciprocal axes of the conventional cell.", "The remaining notes are on the crystal's structure and ground state.", "In a crystal of molecules, the gap in r²SCAN+rVV10 was typically 35 to 45% narrower than by G₀W₀ in our tests."], "values": {"r²SCAN_gap_without_the_coupling_eV": 2.69, "r²SCAN_gap_with_the_coupling_eV": 2.69, "valence_top_at": "near k = (0.63, 0.33, 0.29)", "conduction_bottom_at": "zone-boundary point k = (0.5, 0.5, 0.5)", "valence_spin_splitting_meV": 0, "valence_spin_splitting_coefficient_α_eV_Å": 0, "conduction_spin_splitting_meV": 0, "conduction_spin_splitting_coefficient_α_eV_Å": 0}, "structure": {"cell": {"a": 6.359, "b": 7.184, "c": 8.686, "alpha": 68.93, "beta": 82.37, "gamma": 63.92}, "sites": [["C", "2i", 0.0099, 0.1834, 0.1372], ["C", "2i", 0.0321, 0.2068, 0.2852], ["C", "2i", 0.1636, 0.213, 0.0104], ["C", "2i", 0.2087, 0.262, 0.3074], ["C", "2i", 0.2454, 0.2656, 0.4713], ["C", "2i", 0.3407, 0.2658, 0.0328], ["C", "2i", 0.3538, 0.589, 0.3617], ["C", "2i", 0.363, 0.2909, 0.1799], ["C", "2i", 0.3753, 0.3898, 0.4825], ["C", "2i", 0.4787, 0.6972, 0.3788], ["H", "2i", 0.0836, 0.8211, 0.6144], ["H", "2i", 0.1258, 0.862, 0.878], ["H", "2i", 0.1479, 0.1945, 0.8943], ["H", "2i", 0.2342, 0.6616, 0.2568], ["H", "2i", 0.4621, 0.2867, 0.9354], ["H", "2i", 0.463, 0.8519, 0.2863], ["H", "2i", 0.5051, 0.326, 0.1981], ["O", "2i", 0.1784, 0.1618, 0.5972]], "relaxed_in": "r²SCAN+rVV10", "starting_structure": "a measured one from the Crystallography Open Database"}, "ground_state": {"method": "r²SCAN+rVV10", "program": "dft", "energy_above_hull_meV_per_atom": 198, "magnetic_order": "none"}, "notes_on_the_results": {"notes": ["Without the coupling, neither edge is a threefold level that lies clear of the other bands, so no split-off energy is given.", "The remaining notes are on the crystal's structure and ground state.", "Its volume ends 9% smaller than in the measured structure from which it began. The calculation leaves out thermal and zero-point expansion."]}, "run_times": {"this_property": ["r²SCAN single point, 2 runs (36 atoms): 6 s (32 k-points) and 9 s (120 k-points) on 16 vCPUs (AMD EPYC).", "r²SCAN single point with band energies, 3 runs (36 atoms, 32 k-points): from 8 s (bands at 38 k-points) to 12 s (bands at 118 k-points) on 16 vCPUs (AMD EPYC), summing to 28 s.", "r²SCAN+SOC single point with band energies (36 atoms, 32 k-points, with a search for the band edges over many further k-points): 17 s on 16 vCPUs (AMD EPYC).", "Together these used 16 vCPU-minutes."]}}